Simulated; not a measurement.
{"formula": "HgZn3Se4", "space_group": "Pmn2_1", "property": "vacancy", "of": {"defect": "Hg vacancy", "charge": 0}, "method": {"name": "r²SCAN+rVV10 supercell, relaxed in a fixed cell", "program": "dft", "known_error": "In 25 pure metals the vacancy's energy was 0.3 eV from the measured one on average and up to 1.1 eV off, and five vacancies other than O's in compounds with a gap were 0.2 to 1.1 eV too low; no alloy or metallic compound was checked, and of magnetic compounds only two oxides, whose O vacancies were 0.3 and 0.9 eV too high."}, "notes": ["It is in a supercell of 64 atoms that repeats every 12.7 Å.", "In the compound the chemical potential of Hg is at most its element's, and wherever it is lower, the vacancy costs less by as much.", "This functional tends to spread holes that may really be localised, with a distortion and a deep level, and no starting structure was made to localise a single one.", "Only the neutral defect was calculated, though in a crystal with a gap a charged one may cost less.", "The values leave out spin–orbit coupling.", "The remaining notes are on the crystal's structure and ground state.", "Without spin–orbit coupling, a narrow gap in r²SCAN+rVV10 of a compound of Sb, Te, Hg or Tl can be too wide as well as too narrow."], "caution": "Some of these results are doubtful; see the notes after them.", "structure": {"cell": {"a": 8.127, "b": 7.031, "c": 6.69}, "sites": [["Hg", "2a", 0, 0.1651, 0], ["Zn", "2a", 0, 0.8261, 0.4948], ["Zn", "4b", 0.2495, 0.3357, 0.4927], ["Se", "2a", 0, 0.161, 0.3953], ["Se", "2a", 0, 0.8109, 0.86], ["Se", "4b", 0.2364, 0.6579, 0.3583]], "relaxed_in": "r²SCAN+rVV10", "starting_structure": "a calculated one from the Alexandria database"}, "values": {"formation_energy_with_its_atom_put_in_its_element_eV": 2.37, "the_same_with_no_atom_moved_eV": 2.87, "element_as": "solid Hg (space group R-3m)", "change_of_net_moment_muB": 0.0}, "ground_state": {"method": "r²SCAN+rVV10", "program": "dft", "energy_above_hull_meV_per_atom": 15, "magnetic_order": "none"}, "notes_on_the_results": {"notes": ["Relaxing moves the nearest atoms: 4 Se by 0.25 Å inwards on average.", "The crystal's gap in r²SCAN+rVV10 is 1.12 eV, and the vacancy leaves 2.0 holes in the valence band or near it. Electrons or holes crowd the band of so small a cell, and an estimate of that, 0.16 eV, has been taken off the energy. Even so, the vacancy's energy can lie 0.5 eV from a lone one's.", "A learned potential (PET-OMat) gave DFT its first guess, and found no other low minimum by pushing the atoms around this vacancy. Four further starting structures for DFT had a new bond between two of the vacancy's anions. Those gave no clearly lower form. Also relaxed: the same site from a starting structure with bonded anions, 0.52 eV higher (its largest move is Se's 0.97 Å and its shortest new contact is Se–Se at 2.43 Å); the same site from a starting structure with bonded anions, 0.63 eV higher (its largest move is Se's 0.92 Å and its shortest new contact is Se–Se at 2.45 Å). A hybrid might put the form with bonded anions lowest, since a functional without exact exchange favours holes that are spread out. HSE with 34.5% exact exchange and spin–orbit coupling puts the Te–Te pair of CdTe's Cd vacancy 0.52 eV under the tetrahedral form (Kavanagh et al., arXiv:2103.00984)."]}, "run_times": {"this_property": ["The learned potential PET-OMat, relaxations of a supercell with a vacancy (63 atoms, 1 defect position): 29 s on 16 vCPUs (AMD EPYC).", "r²SCAN+rVV10 relaxation in a fixed cell, 9 runs (4 k-points): from 32 s (63 atoms, 4 steps) to 76 s (63 atoms, 9 steps) on 16 vCPUs (AMD EPYC), summing to 7.2 min.", "r²SCAN+rVV10 single point, 13 runs (63 atoms, spin-polarised): from 30 s (4 k-points) to 1.8 min (16 k-points) on 16 vCPUs (AMD EPYC), summing to 11 min.", "r²SCAN+rVV10 single point, 2 runs (16 atoms): 13 s (16 k-points) and 28 s (64 k-points) on 4 vCPUs (AMD EPYC).", "Together these used 5.0 vCPU-hours.", "Its runs, timed or not, include those on the perfect crystal, but not any shared ones behind its element's energy."]}}